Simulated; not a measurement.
{"formula": "K3CrO4", "space_group": "Fmm2", "property": "lattice thermal conductivity", "of": {"temperature_K": 600}, "method": {"name": "the phonons' Boltzmann equation with three-phonon, four-phonon and isotope scattering but none by spins, and wave-like tunnelling between branches, on forces from r²SCAN+U", "program": "The DFT code, phono3py 4.13 and FourPhonon 1.3, with our own scripts for the force constants", "known_error": "In our tests near 300 K, some in PBEsol, crystals that were too anharmonic for this method or had imaginary modes came out at 0.3 to 4 times the measured value."}, "notes": ["The crystal is taken as perfectly ordered, and any mixing of its elements on one kind of site, as in a solid solution, would usually lower the conductivity, and greatly if their masses differ widely.", "The forces are those of the antiferromagnetic state that was calculated, at 0 K. Heat that the spins carry is left out, and so is their scattering of phonons. That scattering would lower the lattice's part, above all where the spins are disordered. In our test at 300 K, MnF₂, MnO and MnTe, and NiO and Fe₂O₃ with a U, came out at 0.7 to 1.4 times their measured conductivities, but Cr₂O₃ at 3.4 times.", "An element's sites are numbered in the order in which the structure lists them.", "Wavevectors q are in the reciprocal axes of the conventional cell.", "The remaining notes are on the crystal's structure and ground state.", "r²SCAN+U can choose the wrong magnetic order, or give one to a crystal that really has none."], "caution": "Some of these results are doubtful; see the notes after them.", "structure": {"cell": {"a": 8.024, "b": 10.095, "c": 6.81}, "sites": [["K", "4a", 0, 0, 0], ["K", "8b", 0.25, 0.25, 0.156], ["Cr", "4a", 0, 0, 0.4997], ["O", "8c", 0, 0.1479, 0.3751], ["O", "8d", 0.1714, 0, 0.6464]], "relaxed_in": "r²SCAN+U (U = 1 eV on Cr)", "starting_structure": "a calculated one from the Materials Project"}, "values": {"conductivity_W_per_m_K": null}, "ground_state": {"method": "r²SCAN+U", "program": "dft", "energy_above_hull_meV_per_atom": 43, "magnetic_order": "antiferromagnetic", "kind_of_order_is_decided_in_this_method": false}, "notes_on_the_results": {"notes": ["Those differ slightly, which adds to the error of any difference between the runs, and can by itself fail a check.", "The conductivity isn't settled, since at 600 K the calculated widths of its phonons are on average 12.6% of their frequencies, and we trust this perturbation theory only up to 8%. The fitted force constants give no imaginary phonon.", "The solution itself came to 0.89 W/(m K), as a mean over directions. That and the figures below may be far off, and count as no values. In our tests, crystals that were too anharmonic mostly came out at 0.4 to 0.9 times their measured conductivities, but CuI at 4 times. The force constants were fitted to the forces in 86 randomly displaced supercells, with Born charges found by perturbation theory with PBEsol+U, on the crystal as relaxed in that, with a U of 2.8 eV on Cr.", "By direction, the solution came to 0.78 W/(m K) along a, 1.11 along b and 0.77 along c.", "The heat capacity is 2.26 MJ/(m³ K). In displacements as large as classical thermal motion's, the cubic forces are 29% of the harmonic ones. The strongest bonds set that figure, which says little of a loosely held atom. Over all the modes, most of which carry little heat, the phonons' widths are on average 12.6% of their frequencies. Four-phonon collisions make 24% of the scattering of those that carry the heat.", "Half of the heat is carried by phonons below 64 cm⁻¹, and nine tenths below 193, in a spectrum that reaches 845 and whose widest gap runs from 410 to 714. Half is carried by free paths of over 1.6 nm, in modes that hold 1.8% of the heat capacity. Half is carried by phonons that are faster than 2.3 km/s, and half by those that live longer than 0.67 ps. These medians follow whichever modes still carry the heat, so more scattering can raise them.", "By frequency, in steps of 50 cm⁻¹ from zero, the shares of the heat are 40, 32, 13, 6, 3, 1 and 1%, with 5% above 350. By branch, counted from the lowest at each wavevector, the first 6 carry 15, 27, 21, 7, 6 and 3%, and the other 18 together 20%.", "These are the 8 modes with the largest shares of the heat on this mesh of 1,260 wavevectors, each with its number of equivalent wavevectors, its frequency, speed and lifetime, and their joint share: branch 3 at q = (1/7, 1/5, 1/9), ×8, 53 cm⁻¹, 5.0 km/s, 1.9 ps, 2.7%; branch 3 at q = (0, 1/5, 0), ×2, 36 cm⁻¹, 4.9 km/s, 4.6 ps, 2.3%; branch 2 at q = (0, 1/5, 0), ×2, 24 cm⁻¹, 3.5 km/s, 9.1 ps, 2.3%; branch 3 at q = (0, 1/5, 1/9), ×4, 41 cm⁻¹, 4.5 km/s, 3.2 ps, 2.1%; branch 3 at q = (1/7, 1/5, 0), ×4, 49 cm⁻¹, 5.2 km/s, 2.3 ps, 2.0%; branch 2 at q = (1/7, 0, 0), ×2, 20 cm⁻¹, 3.3 km/s, 9.4 ps, 1.9%; branch 2 at q = (0, 0, 1/9), ×2, 12 cm⁻¹, 2.2 km/s, 25 ps, 1.8%; branch 2 at q = (1/7, 0, 1/9), ×4, 23 cm⁻¹, 3.0 km/s, 6.4 ps, 1.8%. The modes nearest Γ also stand for the longer waves that the mesh misses, so their shares, and those of the lowest frequencies, depend on the mesh. The four-phonon rates are sampled at random, so the lifetime and share of a mode that is scattered mostly that way can be far off.", "It would be 29% higher without four-phonon scattering, the same with one isotope of each element, and the same by relaxation times, which treat every collision as resisting the flow. Tunnelling between modes gives 45% of it, or 0.40 W/(m K), which is left out of the shares of the heat above. Our own correction for the longest sound waves, which phono3py's mesh samples poorly, gives 6% of the conductivity. In grains of 100 nm, whose walls scatter every phonon, it is 0.85 W/(m K), or 96% as much. That includes 0.40 W/(m K) of tunnelling, which was calculated again with the walls' scattering added to the modes' widths. Of the heat in those grains, tunnelling aside, half is carried below 70 cm⁻¹ and nine tenths below 201, and the lowest three branches carry 61%. With tunnelling, the conductivity within such a grain is 0.76 W/(m K) along a, 1.06 along b and 0.74 along c. Tunnelling isn't calculated again for the mean values without four-phonon scattering and with one isotope of each element, but is held at 0.40 W/(m K).", "By the fitted force constants, the lowest optical mode at Γ is 73 cm⁻¹, moving the atoms mostly along b, with 73% of its kinetic energy on K (63% on K1) and 18% on O (17% on O1); and the lowest mode of the waves that double the cell, at the zone-boundary point q = (0, 0, 1), is 53 cm⁻¹, moving the atoms mostly along b, with 83% of its kinetic energy on K (68% on K1 and 16% on K2) and 10% on O. A mode can be low because its atoms are heavy, so these shares needn't show which atom is held most loosely.", "At 600 K its phonons are strongly damped. Heat then also shifts their frequencies, which is left out, and can change the value by a third or more.", "A separate calculation of its harmonic spectrum, by frozen waves, found no imaginary mode at its own wavevectors.", "The remaining notes are on the crystal's structure and ground state.", "The crystal's relaxation began in space group I-42m with 8 atoms in the primitive cell, and didn't keep that symmetry.", "The crystal lies 43 meV per atom above another structure of this formula, one from Alexandria in space group Pnma.", "The magnetic order is undecided, since the lowest states are too close to rank with confidence.", "The pattern of the opposed spins is in doubt, since the order that was lowest in rougher runs seems to lack a change of structure by which the ground state gained. The gap depends on the order: in r²SCAN+U and on the same k-points, another state, with a net moment of 1.0 μB per formula unit, has a gap that is 0.24 eV narrower.", "In our tests on oxides of tetravalent or pentavalent Cr, so narrow a gap in r²SCAN with a U was typically a quarter of HSE06's. So it may be several times too narrow, though the only one that we could set against measurement was too wide."]}, "run_times": {"this_property": ["Drawing of randomly displaced supercells: 2 s on 4 vCPUs (AMD EPYC).", "r²SCAN+U single point, 88 runs (spin-polarised): from 23 s (48 atoms, 2×2×2 k-mesh) to 5.4 min (80 atoms, 12 k-points) on 16 vCPUs (AMD EPYC), summing to 2.2 h.", "r²SCAN+U single point, 2 runs (spin-polarised): 5.0 min (48 atoms, 6 k-points) and 7.7 min (80 atoms, 2×2×2 k-mesh) on 16 vCPUs (AMD EPYC).", "PBEsol+U single point, 6 runs (16 atoms, spin-polarised): from 9 s (3×3×3 k-mesh, light settings) to 29 s (144 k-points) on 4 vCPUs (AMD EPYC), summing to 95 s.", "PBEsol+U search for the lowest filling of the orbitals, 2 runs (16 atoms, 16 k-points, spin-polarised, light settings): 8 to 40 s each on 4 vCPUs (AMD EPYC).", "PBEsol+U relaxation (16 atoms, 72 k-points, spin-polarised, 5 steps): 13 s on 16 vCPUs (AMD EPYC).", "PBEsol+U single point with band energies, 2 runs (16 atoms, 144 k-points, spin-polarised): 14 s (bands at 34 k-points) and 19 s (bands at 110 k-points) on 16 vCPUs (AMD EPYC).", "PBEsol+U DFPT permittivity and Born charges with their ground state (16 atoms, 96 k-points, further k-points of its own for the field's response, spin-polarised): 32 s on 16 vCPUs (AMD EPYC).", "phono3py and FourPhonon, phonon Boltzmann transport with three-phonon scattering and randomly sampled four-phonon processes, after a fit of force constants to given forces (8 atoms, 1,260 three-phonon q-points): 5.2 min on 16 vCPUs (AMD EPYC).", "Together these used 40 vCPU-hours."]}}